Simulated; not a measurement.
{"formula": "Sr3GeO5", "space_group": "I4cm", "property": "spontaneous polarisation and its reversal", "method": {"name": "r²SCAN, by the Berry phase along a path from a relaxed non-polar structure, at 0 K", "program": "The DFT code, with our own scripts for that structure, the path, the branch and the barrier", "known_error": "In our tests on 22 ferroelectric phases, the polarisation at 0 K was typically 28% from the one measured at finite temperature and usually too high, by half or more in all five with barriers under 5 meV per atom. At worst it was 6.6 times the measured one in SrBi₂Ta₂O₉ and 3.5 times in Sn₂P₂S₆, or 1.9 and 2.3 times other published values, which we took up only after seeing those misses. No measurement tests the barrier or the field."}, "notes": ["The polarisation is the change from the reference, a non-polar structure halfway to the reversed crystal, on the one branch that the Berry phase follows over 5 points of a path from there to the crystal, which are interpolated and not relaxed. It is the charge that this route carries, and one that moves other atoms, or turns whole molecules, can give another size or the opposite sign.", "The reference was relaxed with its symmetry held, and is given with its own axes, origin and order of sites.", "The shifts of the crystal's sites run from the reference to the crystal, and are measured from the mean of the O atoms.", "The reference is the top of the path. Another route could be easier.", "The ideal field comes from the path's steepest slope of the energy against the polarisation, with the whole crystal turning over at once. Real crystals switch at far lower fields, by moving the walls between domains, if they don't break down first.", "References were sought only in the crystal's primitive cell. An antipolar order that needs a larger cell wasn't tried, and could lie far lower, even below the crystal.", "The remaining notes are on the crystal's structure and ground state.", "The gap in r²SCAN is typically 20 to 30% too narrow, by our tests."], "caution": "Some of these results are doubtful; see the notes after them.", "values": {"spontaneous_polarisation_μC_per_cm2": 7.3, "switching_barrier_upper_bound_meV_per_atom": 0.3, "polar_well_depth_upper_bound_meV_per_atom": 0.3, "ideal_switching_field_upper_bound_MV_per_cm": 0.7, "its_components_along_the_axes_μC_per_cm2": {"c": 7.2}, "quanta_between_branches_μC_per_cm2": {"c": 67.7}, "shifts_along_the_polarisation_Å": {"Sr1": 0.14, "Sr2": 0.04, "Ge": 0.02, "O1": -0.09, "O2": 0.02, "O3": 0.02}, "reference_band_gap_eV": 3.43, "reference_energy_above_the_crystal_meV_per_atom": 0.3, "reference_structure": {"space_group": "I4/mcm", "cell": {"a": 6.882, "c": 11.233}, "sites": [["Sr", "4a", 0, 0, 0.25], ["Sr", "8h", 0.1804, 0.6804, 0], ["Ge", "4b", 0, 0.5, 0.25], ["O", "4c", 0, 0, 0], ["O", "16l", 0.1407, 0.6407, 0.347]]}}, "structure": {"cell": {"a": 6.878, "c": 11.27}, "sites": [["Sr", "4a", 0, 0, 0], ["Sr", "8c", 0.1804, 0.6804, 0.2411], ["Ge", "4b", 0.5, 0, 0.4899], ["O", "4a", 0, 0, 0.2303], ["O", "8c", 0.1406, 0.6406, 0.5869], ["O", "8c", 0.1407, 0.6407, 0.8928]], "relaxed_in": "r²SCAN", "starting_structure": "a calculated one from the Materials Project"}, "ground_state": {"method": "r²SCAN", "program": "dft", "energy_above_hull_meV_per_atom": 24, "magnetic_order": "none"}, "notes_on_the_results": {"notes": ["So low a barrier is near the least that the calculation resolves, and heat or zero-point motion may leave the real crystal non-polar.", "The path has a gap at every point that was calculated.", "The search went on to far references, which take a large shear, or a shift of over 1.2 Å for some atom or 0.56 Å as a root mean square. Their paths' values are printed only for comparison, since a real crystal may well not switch by so long a route.", "A far one, in space group Cmmm, lies 425 meV per atom above the crystal. Its unrelaxed path's barrier is 425 meV per atom, and it carries 7.3 μC/cm².", "The remaining notes are on the crystal's structure and ground state.", "Another structure of this formula, one from the Materials Project in space group P4/ncc, lies 18 meV per atom below the crystal."]}, "run_times": {"this_property": ["r²SCAN relaxation, 2 runs (18 atoms, 32 k-points): 13 s (5 steps) and 25 s (7 steps) on 4 vCPUs (AMD EPYC).", "r²SCAN relaxation (18 atoms, 72 k-points, 2 steps): 7 s on 16 vCPUs (AMD EPYC).", "r²SCAN single point, 3 runs: from 11 s (9 atoms, 256 k-points) to 17 s (18 atoms, 135 k-points) on 4 vCPUs (AMD EPYC), summing to 45 s.", "r²SCAN single point with band energies, 4 runs: from 8 s (9 atoms, 150 k-points, bands at 8 k-points) to 15 s (18 atoms, 32 k-points, bands at 42 k-points) on 4 vCPUs (AMD EPYC), summing to 47 s.", "r²SCAN single point with Berry-phase polarisation, 6 runs (18 atoms): from 10 s (4×4×4 k-mesh) to 21 s (6×6×6 k-mesh) on 4 vCPUs (AMD EPYC), summing to 80 s.", "r²SCAN single point with Berry-phase polarisation, 10 runs (18 atoms, 6×6×6 k-mesh): 10 to 18 s each on 16 vCPUs (AMD EPYC), summing to 2.6 min.", "Together these used 57 vCPU-minutes."]}}